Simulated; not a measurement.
{"formula": "Ca2InAl", "space_group": "Amm2", "property": "optical response and colour of a metal", "method": {"name": "r²SCAN", "program": "dft", "known_error": "In our tests on 21 metals, its reflectance near 633 nm missed the measured one by 4 percentage points in the median, but by 19 to 28 in copper, TiN and AuAl₂, and in an earlier test by 38 in VN."}, "notes": ["The spectrum is that of independent particles, without local fields or spin–orbit coupling. The free electrons' damping isn't calculated, but taken as 0.1 eV. The transitions between bands are smeared by 0.1 eV, and their lifetimes, which would smooth peaks and dips, are left out.", "A reflectance is a flat surface's at normal incidence, and the colour is that of its mirror reflection in daylight. They and ε are means over polarisations. The film is free-standing and has that mean ε, and the sunlight is AM1.5G. The sphere is far smaller than the wavelength, and a value for a range is a mean over photon energy.", "The lowest plasmon is taken as the first energy at which ε₁ rises through zero with an ε₂ under 2, or under 5 if that zero is sharp. The strongest peak of energy loss can lie far higher. Over 8 eV ε₁ often grazes zero, so the plasmon can be many eV wide, and another zero could have counted. Its energy hasn't been tested against measurement."], "values": {"unscreened_plasma_energy_of_free_electrons_eV": 4.23, "least_unscreened_plasma_energy_over_polarisations_eV": 2.2, "polarisation_of_plasmon_and_onset": "along b", "lowest_plasmon_eV": 11.46, "interband_onset_eV": null, "reflectance_percent": {"450 nm": 56, "550 nm": 57, "633 nm": 62, "650 nm": 63}, "permittivity_at_633_nm": {"ε1": -7.4, "ε2": 16}, "interband_ε2": {"0.5 eV": 10, "0.75 eV": 12, "1 eV": 13, "1.25 eV": 27, "1.5 eV": 28, "2 eV": 15, "3 eV": 7.0, "5 eV": 5.4}, "plasmonic_quality_−ε1/ε2_at_633_nm": 0.46, "colour_CIELAB": {"L*": 81, "a*": 2, "b*": 2, "C*": 3}, "sunlight_absorbed_by_an_opaque_piece_percent": 38, "daylight_through_a_10_nm_film_percent": 33, "width_of_hyperbolic_range_eV": 0.61, "absorption_of_a_small_sphere_in_water_um2_per_um3": {"400 to 700 nm": 28, "700 to 1350 nm": 4.0}, "mean_interband_ε2_from_800_to_2500_nm": 18}, "structure": {"cell": {"a": 4.678, "b": 4.091, "c": 11.999}, "sites": [["Ca", "2a", 0, 0, 0], ["Ca", "2b", 0.5, 0, 0.2999], ["In", "2a", 0, 0, 0.7183], ["Al", "2b", 0.5, 0, 0.5801]], "relaxed_in": "r²SCAN", "starting_structure": "a calculated one from the Alexandria database"}, "ground_state": {"method": "r²SCAN", "program": "dft", "energy_above_hull_meV_per_atom": 52, "magnetic_order": "none"}, "notes_on_the_results": {"notes": ["The free electrons' plasma energy is 4.23 eV (2.7 along a, 6.4 along b and 2.2 along c). The plasmon is given for light polarised along b, where the crystal conducts best. That polarisation's ε₁ first rises through zero at 4.23 eV, but with an ε₂ of 3.1 that is too damped to count as a plasmon. With such a loss a zero counts only if its width is under a fifth of its energy, and this one's width is 1.47 eV. The lowest zero that is sharp, or has little loss, is the plasmon at 11.46 eV.", "Up to 8 eV, the mean ε₂ of the transitions between bands has a local peak of 28 at 1.4 eV. For light polarised along b, the ε₂ of the transitions between bands is already over 1 at 0.3 eV, the lowest energy that is looked at, so no onset is given. A clear window, in which it stays under 1 just above the plasmon, is looked for only where the plasmon lies under 5 eV.", "At 633 nm, depending on the polarisation, it reflects 66% along a, 60% along b and 60% along c, a contrast of 7 points by the unrounded values.", "The absorption of a small sphere of it in water has no strong, clear peak between 0.5 and 5 eV, but rises to 84 μm² per μm³ by 5 eV. The sphere's plasmon needs ε₁ near −3.5 and a small ε₂.", "From 0.57 eV to 1.18 eV the crystal is hyperbolic: ε₁ is negative for one polarisation and positive for another, and in both larger in size than ε₂. The loss matters least at 0.91 eV, where ε is 33 + 11i along a, −49 + 16i along b and 22 + 11i along c. Its lower end is set by the positive ε₁, and just beyond it ε is 6.3 + 7.4i along a. Its upper end is set by the positive ε₁, and just beyond it ε is 25 + 26i along c."]}, "run_times": {"this_property": ["r²SCAN single point with independent-particle optics (4 atoms, 540 k-points, 270-point k-mesh for the optics, 61 bands, k·p interpolation between the k-points): 39 s on 4 vCPUs (AMD EPYC)."]}}